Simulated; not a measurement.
{"formula": "ScFeCo4", "space_group": "F-43m", "property": "magnetic moments under pressure", "method": {"name": "r²SCAN, from cells of slightly less and more volume with the shape and atoms relaxed, at 0 K", "program": "dft", "known_error": "In our tests of r²SCAN on three strongly magnetic metals, the net moment's fall with pressure was within 12% of the measured one in two of them, but three times too small in YFe₂, and in 29 crystals whose d ln m/d ln V was 1 or more, another meta-GGA found no magnetic order in half, and typically differed by a factor of two in the rest."}, "notes": ["The remaining notes are on the crystal's structure and ground state.", "r²SCAN puts the magnetic metals Cr, Fe and Co too low in energy beside many of their compounds, so one that has been made can seem unstable, most of all where that element is among its competing phases.", "r²SCAN can give a metal moments that are too large, or that the real one lacks, and can choose the wrong order."], "structure": {"cell": {"a": 6.719}, "sites": [["Sc", "4a", 0, 0, 0], ["Fe", "4c", 0.25, 0.25, 0.25], ["Co", "16e", 0.6246, 0.6246, 0.6246]], "relaxed_in": "r²SCAN", "starting_structure": "a calculated one from the Alexandria database"}, "values": {"log_moment_slope_with_log_volume": 0.65, "hydrostatic_bulk_modulus_GPa": 165}, "ground_state": {"method": "r²SCAN", "program": "dft", "energy_above_hull_meV_per_atom": 69, "magnetic_order": "ferromagnetic"}, "notes_on_the_results": {"notes": ["With 2% less and more volume (steps of 0.02 in ln V), and the shape and atoms relaxed, in the same magnetic order, the pressure changes by +3.45 and −3.13 GPa, which is a bulk modulus of 165 GPa.", "The integral of the spin density's size, which is 1.96 μB per atom, changes by −1.28% when squeezed and by +1.32% when stretched, so d ln m/d ln V is 0.65. The net moment changes by −0.065 and +0.076 μB per formula unit."]}, "run_times": {"this_property": ["r²SCAN relaxation in a fixed cell, 3 runs (6 atoms, 11×11×11 k-mesh, spin-polarised, 3 steps): 18 to 19 s each on 16 vCPUs (Intel Xeon), summing to 56 s."]}}